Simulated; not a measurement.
{"step": "CH3CNCH3* → CH3NCCH2* + H*", "face": "CsCl-type RuSi(110)", "about": "Part of a network of reactions for the thermal atomic layer deposition of RuSi on itself. The slab was cut from the crystal at rev-vdW-DF2's lattice (a = 2.931 Å), and is 6.3 Å thick, with its lowest 50% of atoms held and Ru and Si outermost. In rev-vdW-DF2 it had the lowest surface energy of 8 endings of 5 low-index faces that aren't polar, each in its smallest cell, at chemical potentials midway between those of the film's equilibria with its two neighbouring solids. In rev-vdW-DF2's tests of this slab with Cl, CO and an adatom, a finer k-mesh than the energies' moved an energy of adsorption by up to 0.03 eV (1.5%), a wider cell (where the site was the same) by 0.02 eV (1.1%), and more held layers by 0.04 eV (2.2%), where the percentages are of those energies' mean size. The film is taken to be this form of the crystal, though it may grow in another, or be amorphous.", "method": "Plane-wave PAW DFT in our DFT code. rev-vdW-DF2 made the structures and vibrations, from starts that learned potentials proposed, and r²SCAN+rVV10, optB88-vdW and RPBE are single points on those structures. optB88-vdW is close kin to rev-vdW-DF2, so their agreement shows little, and RPBE has no dispersion, so it binds large fragments too weakly. A star marks what is adsorbed. Each fragment is alone in its cell on a clean face, where a film that grows is crowded and rough. Energies are electronic, with no zero-point energy unless they say so. The slab is Ru32Si32, with its lowest 32 atoms held, in a cell of 0.97 nm² by 22.5 Å, with a dipole correction. Its k-mesh is 2×2 shifted for structures and 3×3 for energies, which are extrapolated from a Gaussian smearing of 0.2 eV. Each energy had a search for lower electronic states. rev-vdW-DF2's also tested for a magnet, and the other methods have spin only where it found one. Wavenumbers are with the slab held still, so by the reduced mass the stretch of a bond to one of its atoms is too low, by up to about half where that atom is much the lighter. Reactants and products are each at their lowest found, and apart, from runs that aren't among those timed here. Atoms count as bonded within 1.22 times the sum of their covalent radii plus 0.1 Å, and hollows of different stacking aren't told apart.", "search": "The learned potential PET-MAD began 18 scans and 40 guesses with the bonds half made, and refined the lowest, which it also tried at 24 other places. Another learned potential climbed from 32 copies of the lowest tops. DFT tried 3 of the lowest paths, and a lower one may exist. Moves between sites and conformers are taken to be faster than the step. One calculator jumped between all these structures, which is the likely cause of any warning on its trajectory's energy.", "known_errors": ["Against 15 barriers of small molecules on Ru, Rh, Ir and NiAl, derived from measurements (three are those of functionals that match molecular beams, one of them RPBE), the mean absolute error was 0.41 eV (46% of the mean size) in rev-vdW-DF2, 0.50 (55%) in r²SCAN+rVV10, 0.35 (39%) in optB88-vdW and 0.16 (18%) in RPBE. On average rev-vdW-DF2 put the 7 from the gas 0.56 eV (77%) too low, the 5 splittings on the surface 0.29 eV (31%) too low and the 3 recombinations 0.28 eV (22%) too high. In rev-vdW-DF2, 29 differences between them of over 0.2 eV (0.87 on average) were 58% off, and 86% had the right sign. So rev-vdW-DF2 missed our pass mark (0.2 eV and 25%, with differences under 50% off and 85% right in sign). RPBE met it. Trends between faces are barely tested. No measured case had a halogen, a precursor or a large ligand, or was on Mo or a silicide.", "A random 162 steps were searched again on PET-MAD alone, about three times as hard and from another seed. In rev-vdW-DF2 its top was over 0.1 eV lower (about 14% of a typical barrier) in 24, and that much higher in 11. Only 10 of the lower ones were converged saddles that lead to the products, and those were at most 0.5 eV lower.", "As a test of the program alone, VASP made r²SCAN+rVV10 single points on the same structures for 1099 steps of smaller fragments without spin. Its barriers differed from our DFT code's by a mean 0.004 eV (0.6% of their mean size), and by at most 0.03."], "outcome": "The top is a saddle that was converged on DFT's forces, with a negative curvature along its mode. DFT relaxations from its two sides gave the structures before and after it. Those could stop at 0.05 eV/Å, so either may be a shelf and no true minimum.", "top_above_the_reactants_eV": {"rev-vdW-DF2": 0.92, "r²SCAN+rVV10": 0.85, "optB88-vdW": 1.0, "RPBE": 1.35, "range": "0.50 eV, 49% of their mean size (0.15 eV without RPBE)"}, "reaction_energy_eV": {"rev-vdW-DF2": 0.5, "r²SCAN+rVV10": 0.36, "optB88-vdW": 0.55, "RPBE": 0.92, "range": "0.56 eV, 96% of their mean size (0.19 eV without RPBE)", "signs": "agree"}, "rates": {"about": "By transition-state theory, at kT/h over the highest in free energy of the top and the two sides, with no tunnelling, diffusion or count of equivalent paths. Where two fragments meet, a constant is per site, and is to be multiplied by both coverages. The adsorbate's atoms vibrate harmonically on a rigid slab, with imaginary modes and those under 50 cm⁻¹ raised to that, which understates the entropy of what is loosely bound.", "°C": [200, 300, 400], "forward": {"rev-vdW-DF2_zero_point_change_to_the_top_eV": -0.12, "rev-vdW-DF2_prefactor_over_the_top_at_300_°C_per_s": "1.2e+11", "log10_rate_constant_per_s": {"rev-vdW-DF2": [2.6, 4.0, 5.1], "r²SCAN+rVV10": [3.3, 4.6, 5.6], "optB88-vdW": [1.7, 3.3, 4.5], "RPBE": [-2.0, 0.3, 1.9], "range": [5.3, 4.3, 3.7], "range_without_RPBE": [1.6, 1.3, 1.1]}}, "backward": {"rev-vdW-DF2_zero_point_change_to_the_top_eV": 0.0, "rev-vdW-DF2_prefactor_over_the_top_at_300_°C_per_s": "5.1e+12", "log10_rate_constant_per_s": {"rev-vdW-DF2": [8.2, 9.0, 9.6], "r²SCAN+rVV10": [7.5, 8.4, 9.0], "optB88-vdW": [7.9, 8.8, 9.4], "RPBE": [8.1, 8.9, 9.5], "range": [0.7, 0.6, 0.6], "range_without_RPBE": [0.7, 0.6, 0.6]}}}, "in_rev-vdW-DF2": {"apart": {"CH3CNCH3*": "C to 1 Ru; N to 1 Ru", "CH3NCCH2*": "C to 1 Ru; C to 1 Ru and 1 Si; N to 1 Ru and 1 Si", "H*": "H to 1 Ru"}, "along_the_path": {"before": {"eV_against_the_top_on_the_structures_mesh": -0.57, "parting_C1–H2_Å": 1.11, "bonded": "C to 1 Ru and 1 Si; N to 1 Ru and 1 Si"}, "top": {"eV_against_the_top_on_the_structures_mesh": 0.0, "parting_C1–H2_Å": 1.65, "bonded": "C to 1 Ru; H to 1 Ru; C to 1 Ru and 1 Si; N to 1 Ru and 1 Si"}, "after": {"eV_against_the_top_on_the_structures_mesh": -0.15, "parting_C1–H2_Å": 2.29, "bonded": "C to 1 Ru; H to 1 Ru; C to 1 Ru and 1 Si; N to 1 Ru and 1 Si"}}, "at_the_top": {"bonds_to_the_slab_Å": {"C1–Ru(s)": [2.31], "H2–Ru(s)": [1.64], "C5–Si(s)": [1.87], "C5–Ru(s)": [2.27], "N6–Si(s)": [1.95], "N6–Ru(s)": [2.16]}, "own_bonds_Å": {"C1–C5": 1.46, "C5–N6": 1.4, "N6–C7": 1.47}, "bader_charge_e": -1.3, "bader_charges_e": {"C1": -0.1, "C5": -0.37, "N6": -1.28, "C7": 0.32}, "work_function_eV": {"clean": 5.14, "with_it": 4.17}, "d_band_centre_of_the_bonded_atoms_when_clean_eV": -1.33, "largest_move_of_a_slab_atom_Å": 0.34, "wavenumbers_cm-1": "713i 135 158 192 241 301 318 374 397 418 538 645 779 883 1043 1083 1089 1118 1181 1261 1390 1410 1424 1443 1926 2924 2978 2999 3021 3050", "structure_Å": "C1 0.00 0.00 2.08; H2 0.40 -1.53 1.61; H3 0.74 -0.13 2.88; H4 -1.02 -0.18 2.44; C5 0.15 1.21 1.28; N6 0.98 2.30 1.56; C7 1.64 2.45 2.86; H8 2.23 1.56 3.12; H9 2.33 3.31 2.80; H10 0.88 2.64 3.64; Ru(s) 0.19 -1.08 0.05; Si(s) -1.07 1.58 -0.09; Ru(s) 1.93 1.34 -0.12; Si(s) 0.84 3.71 0.22"}}, "run_times": ["a search for a fragment's poses with the learned potential PET-MAD (74 atoms): 637 s on 16 vCPUs (Intel Xeon).", "a search for a step's saddles with the learned potential PET-MAD (74 atoms): 513 s on 16 vCPUs (AMD EPYC).", "rev-vdW-DF2 search for a saddle and its ends in our DFT code, with the learned potential PET-MAD choosing the steps, 2 runs (74 atoms): 532 to 636 s each on 16 vCPUs (Intel Xeon).", "rev-vdW-DF2 relaxation of a slab in our DFT code (64 atoms): 22 s on 16 vCPUs (AMD EPYC).", "rev-vdW-DF2 single point on a slab in our DFT code, with a search for lower electronic states, 3 runs (64 to 74 atoms): 13 to 170 s each on 16 vCPUs (AMD EPYC).", "r²SCAN+rVV10 single point on a slab in our DFT code, with a search for lower electronic states, 2 runs (64 to 74 atoms): 57 to 83 s each on 16 vCPUs (AMD EPYC).", "optB88-vdW single point on a slab in our DFT code, with a search for lower electronic states, 2 runs (64 to 74 atoms): 25 to 80 s each on 16 vCPUs (AMD EPYC, Intel Xeon).", "RPBE single point on a slab in our DFT code, with a search for lower electronic states, 2 runs (64 to 74 atoms): 15 to 24 s each on 16 vCPUs (AMD EPYC).", "searches for saddles and their ends with a learned potential, and not DFT (74 atoms): 22 s on one shared H100.", "rev-vdW-DF2 force constants of an adsorbate by finite differences in our DFT code, 2 runs (74 atoms): 246 to 685 s each on 16 vCPUs (AMD EPYC, Intel Xeon)."]}